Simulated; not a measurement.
{"formula": "Sc4InGaO", "space_group": "Cmcm", "property": "orbital make-up of the electronic states", "method": {"name": "r²SCAN, with Löwdin's projections of the states", "program": "our DFT code", "known_error": "In our tests on 61 crystals, our DFT code and VASP agreed within 0.05 eV on a centre and 1 point on a share nine times in ten, but another choice of orbitals often changes a share by 10 to 60% of itself, and typically moves a centre by 0.1 eV, or by 0.3 for an early metal's d and 0.7 for a metal's p."}, "notes": ["Our DFT code projects the states on free atoms' orbitals, made orthogonal by Löwdin's method, and our own script averages over energy, so counts and shares are approximate.", "A shell's centre is the mean energy of the middle 80% of its filled states, over all its element's atoms, and its marks are the means around their 10% and 90% points. Its count includes its share of the bonds, so a formally empty shell has one too.", "What a shell has below the lowest energy that is counted, as in the 2s bands of N, O and F, is left out, so its count can be short.", "Energies are from the Fermi level, and states are counted down to −12 eV, or −17 for In 5s and Ga 4s. A shell may have gaps between its marks, so its centre is a mean and needn't be a level. Weight in a distant band can pull a mark far out, and the centre too.", "Densities of states are of both spins, and are converged to about 5%, except beside narrow peaks and in dips. Those at the Fermi level are averaged over about 0.1 eV, so beside a steep edge they take in its tail.", "The rest of the states lies in shells that aren't named, such as most elements' outer s, or in no orbital, as between the atoms. Most metals' empty p shells aren't projected on, so their neighbours' counts and shares take in part of that weight.", "The d shell of Sc is wide enough to take in part of the neighbours' states, so its weight in the filled states and at the Fermi level can be too high.", "These states are calculated without spin–orbit coupling, which would split In 5p."], "caution": "The crystal's structure or ground state is in some doubt; see the notes after the results.", "values": {"filled_shells": {"Sc 3d": {"electrons_per_atom": 1.7, "centre_eV": -2.1, "lower_mark_eV": -6.6, "upper_mark_eV": -0.6}, "In 5s": {"electrons_per_atom": 1.3, "centre_eV": -6.0, "lower_mark_eV": -7.4, "upper_mark_eV": -4.0}, "In 5p": {"electrons_per_atom": 2.8, "centre_eV": -1.81, "lower_mark_eV": -3.7, "upper_mark_eV": -0.8}, "Ga 4s": {"electrons_per_atom": 1.3, "centre_eV": -6.35, "lower_mark_eV": -7.5, "upper_mark_eV": -4.5}, "Ga 4p": {"electrons_per_atom": 2.8, "centre_eV": -1.73, "lower_mark_eV": -3.4, "upper_mark_eV": -0.8}, "O 2p": {"electrons_per_atom": 4.9, "centre_eV": -6.85, "lower_mark_eV": -7.7, "upper_mark_eV": -6.0}}, "states_at_the_fermi_level_per_eV_per_atom": 0.19, "mean_states_per_eV_per_atom_in_ranges_from_the_fermi_level": {"−1.5 to 0 eV": 0.61, "−0.3 to 0 eV": 0.1, "0 to 0.3 eV": 1.07, "0 to 1.5 eV": 0.96}, "shares_at_the_fermi_level_percent": {"Sc 3d": 83, "Ga 4p": 5, "In 5p": 5, "O 2p": 1, "the rest": 5}, "states_at_the_fermi_level_per_eV_per_atom_of_its_element": {"Sc 3d": 0.28, "In 5s": 0.007, "In 5p": 0.068, "Ga 4s": 0.006, "Ga 4p": 0.068, "O 2p": 0.008}}, "structure": {"cell": {"a": 6.028, "b": 15.002, "c": 6.035}, "sites": [["Sc", "4c", 0, 0.0793, 0.25], ["Sc", "4c", 0, 0.4102, 0.25], ["Sc", "8d", 0.25, 0.25, 0], ["In", "4c", 0, 0.6068, 0.25], ["Ga", "4c", 0, 0.885, 0.25], ["O", "4c", 0, 0.2519, 0.25]], "relaxed_in": "r²SCAN", "starting_structure": "a calculated one from the Alexandria database"}, "ground_state": {"method": "r²SCAN", "program": "our DFT code", "energy_above_hull_meV_per_atom": 63, "magnetic_order": "none"}, "notes_on_the_results": {"notes": ["Within 1.5 eV of the Fermi level the density of states, per eV and atom and averaged over about 0.1 eV, is highest (1.43) at +0.20 eV. It stays above half of that from +0.08 to +0.42 eV. Within 1.5 eV of the Fermi level it is lowest (0.096) at −0.15 eV.", "The remaining notes are on the crystal's structure and ground state.", "The ground state's bands, in r²SCAN, touch or overlap only slightly, and that functional can close a real gap."]}, "run_times": {"this_property": ["Our DFT code, r²SCAN single point with density of states (14 atoms, 294 k-points, 1,584-point k-mesh for the density of states): 39 s on 16 vCPUs (AMD EPYC)."]}}